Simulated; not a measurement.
{"formula": "Li4Y3UTe8", "space_group": "R-3m", "property": "altermagnetism and spin splitting", "method": {"name": "r²SCAN+rVV10", "program": "dft", "known_error": "Its classing of a given order agreed with a second analysis for all 137 antiferromagnets in our tests, so it is as sure as the calculated order and structure."}, "notes": ["These values belong to the calculated collinear order, which may well not be the real one, and another order would have others.", "The values leave out spin–orbit coupling.", "The remaining notes are on the crystal's structure and ground state.", "A partly filled 5f shell has several states in r²SCAN, and a calculation can end in one that is up to 0.1 eV per atom above the lowest, with another gap and another ranking of the magnetic orders.", "The moments on uranium are the spins alone, without the orbital moment, which opposes the spin and is usually as large or larger. The real moments on uranium, and their order, may be quite different, or they may vanish.", "The ground state's band edges weren't searched for again with spin–orbit coupling, so its gap with that may be too wide. The ground state's two gaps alone don't show whether spin–orbit coupling has inverted the bands.", "With spin–orbit coupling a gap in r²SCAN+rVV10 is usually too narrow, unless the bands are inverted, so it needn't be nearer the real one than the gap without.", "r²SCAN+rVV10 can choose the wrong magnetic order, or give one to a crystal that really has none."], "caution": "The crystal's structure or ground state is in some doubt; see the notes after the results.", "structure": {"cell": {"a": 8.699, "c": 21.082}, "sites": [["Li", "3a", 0, 0, 0], ["Li", "9e", 0.5, 0, 0], ["Y", "9d", 0.5, 0, 0.5], ["U", "3b", 0, 0, 0.5], ["Te", "6c", 0, 0, 0.2515], ["Te", "18h", 0.1637, 0.8363, 0.0806]], "relaxed_in": "r²SCAN+rVV10", "starting_structure": "a calculated one from the Alexandria database"}, "values": {"is_altermagnet": false, "largest_spin_moment_within_a_sphere_μB": 2.77}, "ground_state": {"method": "r²SCAN+rVV10", "program": "dft", "energy_above_hull_meV_per_atom": 9, "magnetic_order": "antiferromagnetic", "kind_of_order_is_decided_in_this_method": false}, "notes_on_the_results": {"notes": ["In the calculated order, spins are opposed in 1/3 of the U–U pairs at 8.64 Å and in 2/3 at 8.70 Å. The real crystal's pattern can be another.", "It isn't an altermagnet, since a translation takes one spin's atoms to the other's, which makes the two spins' bands the same at every k-point. None of the orders that were searched is one.", "The remaining notes are on the crystal's structure and ground state.", "In r²SCAN+rVV10, a gap as narrow as this crystal's is often half the real one, or less."]}}